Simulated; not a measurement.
{"formula": "Sc6PtZn3", "space_group": "P2_1/m", "property": "Bader charges", "method": {"name": "r²SCAN, with Bader's analysis of the density", "program": "our DFT code", "known_error": "In our tests on over 100 crystals, our DFT code's and VASP's mean charges of an element differed by 0.01 e in the median, and by about 0.3 e at most, in perchlorates, where our DFT code's match a calculation with all the electrons."}, "notes": ["Sites are numbered by element in the order of the structure's list, and are given only where an element's atoms differ by 0.05 e or more.", "A Bader charge is not an oxidation state: in a salt it's usually smaller, and in an alloy it also counts how the atoms share the space.", "Our own script averages the atoms' charges, and gives any maximum of the density on a bond between two like atoms of a non-metal or metalloid to those atoms.", "Electrons between the atoms, as in an electride, count as an atom's unless the density has a maximum there.", "The values leave out spin–orbit coupling."], "caution": "The crystal's structure or ground state is in some doubt; see the notes after the results.", "structure": {"cell": {"a": 8.303, "b": 4.735, "c": 10.372, "beta": 107.96}, "sites": [["Sc", "2e", 0.0331, 0.25, 0.4101], ["Sc", "2e", 0.256, 0.25, -0.0003], ["Sc", "2e", 0.3715, 0.25, 0.3399], ["Sc", "2e", 0.387, 0.25, 0.6295], ["Sc", "2e", 0.6606, 0.25, 0.1817], ["Sc", "2e", 0.8401, 0.25, 0.8313], ["Pt", "2e", 0.5475, 0.25, 0.9004], ["Zn", "2e", 0.0994, 0.25, 0.7157], ["Zn", "2e", 0.7274, 0.25, 0.5272], ["Zn", "2e", 0.9812, 0.25, 0.1267]], "relaxed_in": "r²SCAN", "starting_structure": "a calculated one from the Alexandria database"}, "values": {"mean_charges_e": {"Sc": 1.34, "Pt": -2.7, "Zn": -1.78}, "charges_of_unlike_sites_e": {"Sc1": 1.34, "Sc2": 1.5, "Sc3": 1.09, "Sc4": 1.25, "Sc5": 1.45, "Sc6": 1.39, "Zn1": -1.51, "Zn2": -2.18, "Zn3": -1.64}, "mean_basin_volumes_Å3": {"Sc": 13.1, "Pt": 33.3, "Zn": 27.4}}, "ground_state": {"method": "r²SCAN", "program": "our DFT code", "energy_above_hull_meV_per_atom": 75, "magnetic_order": "ferromagnetic", "kind_of_order_is_decided_in_this_method": false}, "notes_on_the_results": {"notes": ["The remaining notes are on the crystal's structure and ground state.", "The magnetic order is undecided, since the lowest states are too close to rank with confidence. DFT often gives a metal weak moments that the real one lacks, so this one's may not be real."]}, "run_times": {"this_property": ["Our DFT code, r²SCAN single point with Bader charges (20 atoms, 240 k-points, spin-polarised): 2.7 min on 16 vCPUs (Intel Xeon)."]}}